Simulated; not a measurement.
{"formula": "Y2TeS2", "space_group": "Immm", "property": "electronic permittivity and Born charges", "method": {"name": "HSE06 perturbation theory, with the ions held, on the structure from r²SCAN+rVV10", "program": "dft", "known_error": "In our tests of HSE06 on 19 crystals without moments, the electronic permittivity was typically 2% from the measured one, and at worst 35% too low."}, "notes": ["The indices and the reflectance, at normal incidence, hold well below the gap and above the vibrations, and the polarisability is by Clausius and Mossotti's relation. A single permittivity is a mean over directions, and the single index and the reflectance follow from the mean electronic permittivity. The principal indices are listed lowest first, and the birefringence is their spread.", "Tensors have x along a and y in the plane of a and b, and a Born tensor is that of the atom at its site's listed position, with a row for each direction of the field.", "The structure's stability wasn't tested in HSE06.", "The values leave out spin–orbit coupling.", "The remaining notes are on the crystal's structure and ground state.", "The gap in r²SCAN+rVV10 is typically 20 to 30% too narrow, by our tests.", "With spin–orbit coupling a gap in r²SCAN+rVV10 is usually too narrow, so it needn't be nearer the real one than the gap without."], "values": {"electronic_permittivity": 5.85, "refractive_index": 2.42, "principal_refractive_indices": [2.276, 2.414, 2.556], "birefringence": 0.28, "reflectance_below_the_gap": 0.172, "electronic_polarisability_Å3_per_formula_unit": 22.0, "electronic_permittivity_tensor": [[6.53, 0, 0], [0, 5.18, 0], [0, 0, 5.83]], "born_charges_e": [{"site": "Y", "mean": 3.86, "tensor": [[4.24, 0, 0], [0, 3.76, 0], [0, 0, 3.59]]}, {"site": "Te", "mean": -2.45, "tensor": [[-3.52, 0, 0], [0, -0.62, 0], [0, 0, -3.21]]}, {"site": "S", "mean": -2.64, "tensor": [[-2.48, 0, 0], [0, -3.45, 0], [0, 0, -1.98]]}]}, "structure": {"cell": {"a": 4.179, "b": 5.343, "c": 13.375}, "sites": [["Y", "4i", 0, 0, 0.1668], ["Te", "2b", 0, 0.5, 0.5], ["S", "4j", 0.5, 0, 0.2981]], "relaxed_in": "r²SCAN+rVV10", "starting_structure": "a calculated one from the Materials Project"}, "ground_state": {"method": "r²SCAN+rVV10", "program": "dft", "energy_above_hull_meV_per_atom": 15, "magnetic_order": "none"}, "run_times": {"this_property": ["HSE06 single point (5 atoms, 36 k-points): 8 s on 16 vCPUs (AMD EPYC).", "HSE06 DFPT permittivity and Born charges with their ground state (5 atoms, 36 k-points, further k-points of its own for the field's response): 1.8 min on 16 vCPUs (AMD EPYC).", "Together these used 30 vCPU-minutes."]}}